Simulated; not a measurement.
{"formula": "Fe13Ga3", "space_group": "Amm2", "property": "relaxed structure and formation energy", "method": {"name": "r²SCAN", "program": "dft", "known_error": "On magnetic metals in our tests, it missed measured formation enthalpies by 0.08 eV per atom and volumes by 2% on average. Its competing phases and elements may have used any of our builds. Put on one zero, their energies agreed within 0.13 meV per atom in nine of ten, but about one magnetic run in fifty ended in another state."}, "notes": ["A learned potential took the relaxation's first steps, and DFT finished it. No distortion of lower symmetry was looked for, except any that an order of spins or orbitals brings, so the crystal may be unstable against one.", "The hull is built from a list of measured and predicted phases of these elements, in the same method. Most of those were relaxed by a learned potential and then loosely by DFT, which in a few left the potential's cell as it was.", "In our tests the cohesive energies of 22 transition metals missed by 0.4 eV per atom on average, and a compound carries its elements' errors in proportion.", "The states at the Fermi level are averaged over about 0.1 eV.", "A label such as Fe1 counts that element's sites, in the structure's order.", "The formation energy is relative to ferromagnetic bcc Fe and α-Ga.", "Our list of phases has no other structure of this formula, so none was compared.", "r²SCAN puts the magnetic metals Cr, Fe and Co too low in energy beside many of their compounds, so one that has been made can seem unstable, most of all where that element is among its competing phases. In our tests, the formation energies of CoSb, Co₂P, Zr₂Co, HfCo₂, FeGe, FeSi and Cr₃Si lay about 0.1 to 0.2 eV per atom above measured ones, but those of Pt's alloys with Cr or Fe (CrPt₃, FePt, FePt₃ and Fe₃Pt) lay about as far below.", "r²SCAN can give a metal moments that are too large, or that the real one lacks, and can choose the wrong order."], "structure": {"cell": {"a": 8.188, "b": 5.702, "c": 8.298}, "sites": [["Fe", "2a", 0, 0, 0], ["Fe", "2a", 0, 0, 0.4878], ["Fe", "2b", 0.5, 0, 0.0238], ["Fe", "4c", 0.253, 0, 0.7493], ["Fe", "4d", 0, 0.2341, 0.7438], ["Fe", "4e", 0.5, 0.2523, 0.2801], ["Fe", "8f", 0.2474, 0.2495, 0.9964], ["Ga", "2b", 0.5, 0, 0.5345], ["Ga", "4c", 0.2446, 0, 0.2435]], "relaxed_in": "r²SCAN", "before_relaxation": {"source": "a calculated one from the Alexandria database", "space_group": "Amm2", "cell": {"a": 8.167, "b": 5.711, "c": 8.238}, "sites": [["Fe", "2a", 0, 0, 0], ["Fe", "2a", 0, 0, 0.488], ["Fe", "2b", 0.5, 0, 0.0192], ["Fe", "4c", 0.2517, 0, 0.7471], ["Fe", "4d", 0, 0.2348, 0.7441], ["Fe", "4e", 0.5, 0.2491, 0.2779], ["Fe", "8f", 0.2475, 0.2485, 0.9937], ["Ga", "2b", 0.5, 0, 0.5319], ["Ga", "4c", 0.2447, 0, 0.2421]]}}, "values": {"formation_energy_eV_per_atom": -0.084, "energy_above_hull_meV_per_atom": 15, "cohesive_energy_eV_per_atom": 4.41, "band_gap_eV": 0.0, "states_at_fermi_level_per_eV_per_atom": 0.57, "unenhanced_sommerfeld_coefficient_mJ_per_K2_per_mol_of_atoms": 1.33, "density_g_per_cm3": 8.02, "volume_Å3_per_atom": 12.11, "magnetic_order": "ferromagnetic", "kind_of_order_is_decided_in_this_method": true, "net_moment_μB_per_formula_unit": 33.76, "dimensions_of_bonding": 3, "is_polar": true, "nearest_neighbours_Å": {"Fe–Fe": 2.46, "Fe–Ga": 2.48}, "neighbours": {"Fe1": "12 Fe (8 at 2.48 to 2.53 and 4 at 2.85 to 2.94 Å) and 2 Ga at 2.84 Å", "Fe2": "10 Fe (8 at 2.48 to 2.53 and 2 at 2.85 Å) and 2 Ga at 2.85 Å", "Fe3": "8 Fe (2 at 2.47, 4 at 2.52 and 2 at 2.57 Å) and 4 Ga (2 at 2.77 and 2 at 2.85 Å)", "Fe4": "11 Fe (8 at 2.46 to 2.54 and 3 at 2.94 to 3.05 Å) and 3 Ga (1 at 2.70 and 2 at 2.85 Å)", "Fe5": "11 Fe at 2.46 to 2.92 Å and 2 Ga at 2.51 Å", "Fe6": "8 Fe at 2.47 to 2.88 Å and 4 Ga (1 at 2.48, 1 at 2.55 and 2 at 2.56 Å)", "Fe7": "10 Fe at 2.48 to 2.92 Å and 3 Ga (1 at 2.50, 1 at 2.53 and 1 at 2.54 Å)", "Ga1": "12 Fe at 2.48 to 2.85 Å", "Ga2": "13 Fe at 2.50 to 2.85 Å"}, "shortest_distances_of_other_pairs_Å": {"Ga–Ga": 3.19}, "lowest_mixture_of_other_formulas": [{"formula": "Fe5Ga", "space_group": "C2/m", "share_of_atoms": 0.75, "formation_energy_eV_per_atom": -0.09, "structure_is_by_analogy": true}, {"formula": "Fe3Ga", "space_group": "Pm-3m", "share_of_atoms": 0.25, "formation_energy_eV_per_atom": -0.126, "structure_is_from": "the Materials Project"}], "energy_above_that_mixture_meV_per_atom": 15}, "notes_on_the_results": {"notes": ["The relaxed crystal is itself among the listed phases, one from Alexandria."]}, "run_times": {"relaxation_and_ground_state": ["The learned potential PET-OMat, first guess at the structure, which DFT may not use (16 atoms): 13 s on 4 vCPUs (Intel Xeon).", "r²SCAN single point, 35 runs: from 17 s (16 atoms, 48 k-points, spin-polarised) to 4.7 min (32 atoms, 90 k-points, spin-polarised, light settings) on 4 vCPUs, summing to 46 min.", "r²SCAN single point, 16 runs (spin-polarised, light settings): from 9 s (16 atoms, 180 k-points) to 48 s (32 atoms, 90 k-points) on 16 vCPUs, summing to 6.1 min.", "r²SCAN single point, 3 runs (spin-polarised): from 3 s (32 atoms, 90 k-points, light settings) to 4 s (16 atoms, 500 k-points) on one H100 GPU, summing to 12 s.", "r²SCAN relaxation, 3 runs (spin-polarised): from 73 s (16 atoms, 500 k-points, 6 steps) to 2.5 min (32 atoms, 120 k-points, 13 steps) on 16 vCPUs, summing to 5.2 min.", "r²SCAN relaxation (16 atoms, 240 k-points, spin-polarised, 9 steps): 7 s on one H100 GPU.", "r²SCAN relaxation, 2 runs (spin-polarised): 2.5 min (32 atoms, 90 k-points, 2 steps) and 6.2 min (16 atoms, 240 k-points, 8 steps) on 4 vCPUs.", "r²SCAN single point with band energies (16 atoms, 500 k-points, bands at 208 k-points, spin-polarised): 7.6 min on 4 vCPUs (AMD EPYC 7R13).", "Together these used 7.2 vCPU-hours and 19 s of an H100."]}}